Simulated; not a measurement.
{"series": "Guests making the same hops into vacancies of amorphous Ru₅₀Ta₅₀, in which only the guest changes", "guest": "Sb", "host": "amorphous Ru₅₀Ta₅₀", "what": "One Sb atom on a site of Ru or Ta, hopping into a vacancy of that site's element beside it. A real glass needn't diffuse by vacancies, which can close up, above all when it's warm.", "method": "Plane-wave PAW DFT in our DFT code, in neutral cells at the host's own lattice, with a Gaussian smearing of 0.1 eV and no vibrational terms. r²SCAN relaxed the atoms to about 0.025 eV/Å, and ran climbing-image elastic bands to 0.06, at the one k-point (¼, ¼, ¼) and without the program's default test that a top has only one unstable direction. Its energies are single points with a search for lower electronic states, on a shifted 2×2×2 mesh, with a smooth cutoff centred on 510 eV, and are extrapolated to no smearing. PBEsol and RPBE have the same structures, scaled to the host's volume in that functional, with no relaxation or search of their own, so a very low barrier can come out negative. They start from r²SCAN's state, or for a foreign guest from V to Ni afresh, with a moment on it.", "search": "The learned potential PET-MAD-S 1.6 tried 24 random vacancies, each with up to three of its nearest like atoms. 15 stayed open at both ends of a hop with a barrier, and each took its easiest such hop. r²SCAN ran 12 of them for the host's own atom, and these are among those that it confirmed. So they aren't a fair sample of all its sites, and probably favour that atom over a guest. A guest starts from that atom's band. The potential also relaxed three bowed paths for it, and r²SCAN ran the lowest that went another way, if that was about as low. Other neighbours' hops, and the vacancy's way back round the guest, weren't tried.", "definitions": "The substitution energy is that of exchanging a host atom for the guest, with both elements as reservoirs. It and the binding count from any lower state to which the host relaxed once its atom was put back (host_settled_by_eV). A vacancy's formation energy is against its own element too. The binding is positive where the guest makes the vacancy cheaper to form. The barrier is the path's top over its start. The activation over the host's own atom is the guest's barrier, less that atom's on the same hop and less the binding. An element's reference is its crystal, relaxed in each functional: rhombohedral Sb; hexagonal close-packed Ru; body-centred cubic Ta. A rate is (kT/h) exp(−barrier/kT), with that prefactor assumed, for a guest that is already at the start. It ignores the hop back, and so is no rate of diffusion. Neighbours lie within 0.45 Å of the sum of the two covalent radii. Charges and volumes are Bader's, and are null where the program warned of unstable basins at or beside the guest, and for Be, whose charges proved erratic. Moments are Hirshfeld's, and in a host that is otherwise no magnet a small one on the cell alone may be an artefact. atoms_near lists those within 3.6 Å of the guest, by their x, y and z from it in Å. band is at the one k-point, and gives each image's distance of the guest from its start in Å, and its energy in eV. Of the other bands, an unfinished one was usually stopped as too high, so its top is no saddle, and one to no well ends under 0.05 eV below its top. band's_warnings are the program's own codes. estimated_change_at_a_relaxed_volume_eV comes from the pressures and the bulk modulus, and isn't included in any value.", "lab_check": "This missed its check. In 14 cases in glasses of metals alone, changes between guests in the main method's mean activation over the host's own atom were set against those in measured activation energies of diffusion (Hahn et al., 1987; Dörner and Mehrer, 1991; Sharma et al., 1994; Faupel et al., 2003). They were off by a mean of 0.28 eV, or 99% of their measured size, and 3 of the 6 over 0.3 eV had the right sign. No barrier, binding, substitution energy or vacancy's energy was checked by itself.", "known_errors": "Sites differ, and one guest's barriers in one host scatter by a median 60% of their mean. A missed path leaves a barrier too high. Twice as many bowed paths from another seed moved 48 barriers by a mean of 0.000 eV (0.0% of their mean size). Going from the one k-point to the mesh moved 1309 barriers of voids and vacancies by a mean of 0.05 eV (5% of their mean size), and a 3×3×3 mesh then moved 16 voids' barriers by a mean of 0.02 eV (1% of their mean size). VASP's r²SCAN, on the same structures, differed from 23 barriers by a mean of 0.005 eV (0.5% of their mean size). The test of a top's order left 13 voids' barriers unchanged, 12 of them in metallic glasses. Three more, in trial cells of nitrides, gave no comparison, as the repeat found a lower start. No larger cell was tried.", "the_host": {"cells": "3 periodic cells with no surface, chosen from four or five for a low energy and no strong Bragg peak, though so small a cell can be partly ordered or demixed. Learned potentials quenched them from the melt (NEP89, under 1 GPa, at about 9 K/ps; PET-MAD-S 1.6 at about 60 and 70 K/ps). The learned PET-MAD-S 1.6 annealed each briefly and kept whichever of 550 or more local disturbances, swaps of unlike atoms among them, lowered it, and r²SCAN relaxed it to about zero stress. Such a glass can still settle further, and a deposited film can be more porous, less pure or crystalline.", "atoms_in_a_cell": {"Ru": 50, "Ta": 50}, "in_r²SCAN_without_spin": {"density_g_cm3": 14.5, "one_cell's_rough_bulk_modulus_GPa": 250, "states_at_the_Fermi_level_per_eV_and_atom": 0.72, "mean_Bader_charges_e": {"Ru": -1.0, "Ta": 1.0}}}, "over_the_hops": {"on_Ru_sites": {"substitution_energy_eV": {"count": 2, "mean": {"r²SCAN": 0.61, "PBEsol": 0.52, "RPBE": 0.7}, "r²SCAN's_range": [0.46, 0.77], "r²SCAN's_standard_error": 0.15, "methods'_agreement_beyond_0.05_eV": {"on_each_member's_sign": {"agree": 2, "disagree": 0}, "on_each_pair's_order": {"agree": 1, "disagree": 0}}}, "binding_to_the_vacancy_eV": {"count": 1, "mean": {"r²SCAN": 0.49, "PBEsol": 0.49, "RPBE": 0.45}, "methods'_agreement_beyond_0.05_eV": {"on_each_member's_sign": {"agree": 1, "disagree": 0}}}, "barrier_eV": {"count": 1, "mean": {"r²SCAN": 0.94, "PBEsol": 0.79, "RPBE": 0.78}, "methods'_agreement_beyond_0.05_eV": {"on_each_member's_sign": {"agree": 1, "disagree": 0}}}, "activation_over_the_host's_own_atom_eV": {"count": 1, "mean": {"r²SCAN": -0.74, "PBEsol": -0.78, "RPBE": -0.71}, "methods'_agreement_beyond_0.05_eV": {"on_each_member's_sign": {"agree": 1, "disagree": 0}}}}, "on_Ta_sites": {"substitution_energy_eV": {"count": 2, "mean": {"r²SCAN": 0.73, "PBEsol": 0.6, "RPBE": 0.76}, "r²SCAN's_range": [0.47, 0.99], "r²SCAN's_standard_error": 0.26, "methods'_agreement_beyond_0.05_eV": {"on_each_member's_sign": {"agree": 2, "disagree": 0}, "on_each_pair's_order": {"agree": 1, "disagree": 0}}}, "binding_to_the_vacancy_eV": {"count": 1, "mean": {"r²SCAN": 0.36, "PBEsol": 0.33, "RPBE": 0.35}, "methods'_agreement_beyond_0.05_eV": {"on_each_member's_sign": {"agree": 1, "disagree": 0}}}, "barrier_eV": {"count": 2, "mean": {"r²SCAN": 0.42, "PBEsol": 0.27}, "r²SCAN's_range": [0.26, 0.57], "r²SCAN's_standard_error": 0.15, "methods'_agreement_beyond_0.05_eV": {"on_each_member's_sign": {"agree": 2, "disagree": 0}, "on_each_pair's_order": {"agree": 1, "disagree": 0}}}, "activation_over_the_host's_own_atom_eV": {"count": 1, "mean": {"r²SCAN": -1.28, "PBEsol": -1.22, "RPBE": -1.21}, "methods'_agreement_beyond_0.05_eV": {"on_each_member's_sign": {"agree": 1, "disagree": 0}}}}}, "hops": [{"hop": 1, "cell": 1, "between_sites_of": "Ru", "no_barrier": "From both sites the guest relaxed to within 1 Å of one place, so it makes no hop between them.", "no_binding": "The guest's places with and without the vacancy are 2.5 Å apart, so the difference between two sites would count as binding.", "doubts": ["At the start, the guest lies over 1 Å from its place in the hop of the host's own atom."], "substitution_energy_eV": {"r²SCAN": 0.77, "PBEsol": 0.69, "RPBE": 0.86}, "barrier_of_the_host's_own_atom_eV": {"r²SCAN": 0.21, "PBEsol": 0.24, "RPBE": 0.19}, "vacancy's_formation_energy_with_no_guest_eV": {"r²SCAN": 2.15, "PBEsol": 2.3, "RPBE": 2.03}, "in_r²SCAN": {"with_no_vacancy": {"distance_from_the_site_Å": 0.1, "neighbours": {"Ru": {"count": 6, "shortest_Å": 2.59, "mean_Å": 2.77}, "Ta": {"count": 6, "shortest_Å": 2.75, "mean_Å": 2.91}}, "charge_e": -0.28, "volume_Å³": 18.1, "moment_μB": 0.0}, "at_the_start": {"neighbours": {"Ru": {"count": 5, "shortest_Å": 2.66, "mean_Å": 2.95}, "Ta": {"count": 6, "shortest_Å": 2.73, "mean_Å": 2.91}}, "charge_e": -0.56, "volume_Å³": 21.5, "moment_μB": 0.0, "atoms_near": "Ru -0.36 -2.63 0.21; Ta 0.79 0.79 -2.49; Ru -0.46 2.30 1.42; Ru 1.52 2.24 -0.52; Ta -1.53 -0.94 -2.10; Ta 1.74 0.79 2.04; Ta -1.23 -0.56 2.48; Ta 1.51 -2.17 -1.67; Ta 3.17 0.24 -0.63; Ru -2.60 1.78 -0.90; Ru -3.17 -0.87 -0.18"}}}, {"hop": 2, "cell": 1, "between_sites_of": "Ta", "no_binding": "Beside the vacancy the guest led to an arrangement that is lower for the host's own atom too, and that gain would count as binding.", "barrier_eV": {"r²SCAN": 0.57, "PBEsol": 0.42, "RPBE": 0.56}, "end_over_start_eV": {"r²SCAN": -0.37, "PBEsol": -0.42, "RPBE": -0.29}, "substitution_energy_eV": {"r²SCAN": 0.47, "PBEsol": 0.35, "RPBE": 0.51}, "barrier_of_the_host's_own_atom_eV": {"r²SCAN": 0.49, "PBEsol": 0.47, "RPBE": 0.48}, "vacancy's_formation_energy_with_no_guest_eV": {"r²SCAN": 2.5, "PBEsol": 2.61, "RPBE": 2.3}, "log10_of_the_hop's_rate_per_s": {"100 °C": {"r²SCAN": 5.2, "PBEsol": 7.3, "RPBE": 5.3, "spread": 2.1}, "400 °C": {"r²SCAN": 8.9, "PBEsol": 10.0, "RPBE": 9.0, "spread": 1.1}}, "in_r²SCAN": {"with_no_vacancy": {"distance_from_the_site_Å": 0.3, "neighbours": {"Ru": {"count": 5, "shortest_Å": 2.72, "mean_Å": 2.83}, "Ta": {"count": 7, "shortest_Å": 2.73, "mean_Å": 3.04}}, "charge_e": -0.41, "volume_Å³": 20.1, "moment_μB": 0.0}, "at_the_start": {"neighbours": {"Ru": {"count": 6, "shortest_Å": 2.65, "mean_Å": 2.81}, "Ta": {"count": 6, "shortest_Å": 2.71, "mean_Å": 3.03}}, "charge_e": -0.23, "volume_Å³": 19.5, "moment_μB": 0.0, "atoms_near": "Ru 0.17 -1.18 2.37; Ta 1.64 -0.57 -2.08; Ru -2.66 -0.55 0.38; Ru -1.82 2.06 -0.16; Ru 1.37 -2.39 -0.09; Ta -1.25 1.10 2.30; Ru 2.27 1.83 0.35; Ta 0.38 2.20 -1.97; Ru -1.03 -2.23 -1.75; Ta -1.62 0.15 -2.57; Ta -1.23 -2.82 0.90; Ta 0.30 3.31 0.64; Ru 3.42 -0.37 -0.07"}, "at_the_top": {"neighbours": {"Ru": {"count": 5, "shortest_Å": 2.59, "mean_Å": 2.7}, "Ta": {"count": 4, "shortest_Å": 2.83, "mean_Å": 3.1}}, "charge_e": -0.04, "volume_Å³": 20.7, "moment_μB": 0.0, "atoms_near": "Ru -0.57 -1.70 1.87; Ru 1.44 2.17 -0.59; Ru 2.47 -0.33 -0.99; Ru 0.40 -2.57 -0.91; Ru 0.30 1.85 2.09; Ta -2.37 0.71 1.36; Ta 0.50 -0.61 -2.79; Ta -0.81 3.10 0.06; Ru -2.71 1.79 -1.07; Ta -2.08 -2.78 0.11; Ta -0.60 2.21 -2.74"}, "moving_most_across_the_top": "the guest", "at_the_end": {"neighbours": {"Ru": {"count": 7, "shortest_Å": 2.58, "mean_Å": 2.84}, "Ta": {"count": 5, "shortest_Å": 2.9, "mean_Å": 3.17}}, "charge_e": -0.04, "volume_Å³": 20.0, "moment_μB": 0.0}, "jump_Å": 3.1, "neighbours_left_behind": 9, "other_atoms_that_moved_over_1_Å": [], "band": [[0.0, 0.0], [0.1, -0.01], [0.3, 0.11], [0.5, 0.42], [0.8, 0.53], [1.3, 0.6], [1.9, 0.49], [2.7, 0.0], [3.1, -0.35]], "band's_warnings": ["neb_end_point"], "moved_with_spin": false, "rise_in_the_cell's_pressure_from_start_to_top_GPa": -0.51, "estimated_change_at_a_relaxed_volume_eV": {"barrier": -0.02}}}, {"hop": 3, "cell": 2, "between_sites_of": "Ru", "barrier_eV": {"r²SCAN": 0.94, "PBEsol": 0.79, "RPBE": 0.78}, "substitution_energy_eV": {"r²SCAN": 0.46, "PBEsol": 0.35, "RPBE": 0.55}, "binding_to_the_vacancy_eV": {"r²SCAN": 0.49, "PBEsol": 0.49, "RPBE": 0.45}, "activation_over_the_host's_own_atom_eV": {"r²SCAN": -0.74, "PBEsol": -0.78, "RPBE": -0.71}, "barrier_of_the_host's_own_atom_eV": {"r²SCAN": 1.19, "PBEsol": 1.08, "RPBE": 1.04}, "vacancy's_formation_energy_with_no_guest_eV": {"r²SCAN": 2.29, "PBEsol": 2.21, "RPBE": 2.06}, "log10_of_the_hop's_rate_per_s": {"100 °C": {"r²SCAN": 0.2, "PBEsol": 2.2, "RPBE": 2.4, "spread": 2.2}, "400 °C": {"r²SCAN": 6.1, "PBEsol": 7.2, "RPBE": 7.3, "spread": 1.2}}, "in_r²SCAN": {"with_no_vacancy": {"distance_from_the_site_Å": 0.1, "neighbours": {"Ru": {"count": 5, "shortest_Å": 2.62, "mean_Å": 2.74}, "Ta": {"count": 7, "shortest_Å": 2.83, "mean_Å": 2.97}}, "charge_e": -0.42, "volume_Å³": 19.3, "moment_μB": 0.0}, "at_the_start": {"neighbours": {"Ru": {"count": 4, "shortest_Å": 2.65, "mean_Å": 2.73}, "Ta": {"count": 7, "shortest_Å": 2.81, "mean_Å": 2.98}}, "charge_e": -0.48, "volume_Å³": 21.1, "moment_μB": 0.0}, "at_the_top": {"neighbours": {"Ru": {"count": 3, "shortest_Å": 2.6, "mean_Å": 2.74}, "Ta": {"count": 5, "shortest_Å": 2.73, "mean_Å": 2.95}}, "charge_e": -0.33, "volume_Å³": 22.1, "moment_μB": 0.0, "atoms_near": "Ru 0.60 -1.54 2.01; Ru -2.06 -0.59 -1.57; Ta 1.33 1.39 1.94; Ta -0.53 1.65 -2.16; Ta -0.73 -2.75 -0.22; Ru 1.54 2.45 -0.59; Ta -1.05 2.94 0.60; Ta 2.15 -2.42 -0.24; Ru -1.23 0.42 3.05; Ru -0.09 -2.17 -2.68"}, "moving_most_across_the_top": "the guest", "jump_Å": 2.43, "neighbours_left_behind": 6, "other_atoms_that_moved_over_1_Å": [], "band": [[0.0, 0.0], [0.1, 0.02], [0.2, 0.09], [0.8, 0.53], [1.4, 0.86], [2.0, 0.57], [2.3, 0.38], [2.4, 0.4], [2.4, 0.55], [2.4, 0.71], [2.4, 0.73]], "band's_warnings": ["neb_end_point"], "moved_with_spin": false, "rise_in_the_cell's_pressure_from_start_to_top_GPa": -0.05, "estimated_change_at_a_relaxed_volume_eV": {"barrier": 0.0}}}, {"hop": 4, "cell": 3, "between_sites_of": "Ta", "barrier_eV": {"r²SCAN": 0.26, "PBEsol": 0.12, "RPBE": 0.21}, "end_over_start_eV": {"r²SCAN": -0.61, "PBEsol": -0.75, "RPBE": -0.55}, "substitution_energy_eV": {"r²SCAN": 0.99, "PBEsol": 0.85, "RPBE": 1.0}, "binding_to_the_vacancy_eV": {"r²SCAN": 0.36, "PBEsol": 0.33, "RPBE": 0.35}, "activation_over_the_host's_own_atom_eV": {"r²SCAN": -1.28, "PBEsol": -1.22, "RPBE": -1.21}, "barrier_of_the_host's_own_atom_eV": {"r²SCAN": 1.18, "PBEsol": 1.02, "RPBE": 1.07}, "vacancy's_formation_energy_with_no_guest_eV": {"r²SCAN": 3.33, "PBEsol": 3.53, "RPBE": 3.11}, "log10_of_the_hop's_rate_per_s": {"100 °C": {"r²SCAN": 9.3, "PBEsol": 11.2, "RPBE": 10.1, "spread": 1.9}, "400 °C": {"r²SCAN": 11.2, "PBEsol": 12.2, "RPBE": 11.6, "spread": 1.0}}, "in_r²SCAN": {"with_no_vacancy": {"distance_from_the_site_Å": 0.1, "neighbours": {"Ru": {"count": 8, "shortest_Å": 2.67, "mean_Å": 2.86}, "Ta": {"count": 6, "shortest_Å": 2.86, "mean_Å": 3.22}}, "charge_e": 0.05, "volume_Å³": 18.8, "moment_μB": 0.0}, "at_the_start": {"neighbours": {"Ru": {"count": 8, "shortest_Å": 2.7, "mean_Å": 2.87}, "Ta": {"count": 5, "shortest_Å": 2.83, "mean_Å": 3.23}}, "charge_e": 0.02, "volume_Å³": 19.7, "moment_μB": 0.0, "atoms_near": "Ru -2.55 0.12 0.89; Ru -1.94 -0.83 -1.71; Ru 1.21 0.45 -2.39; Ru -1.25 2.46 0.05; Ta 1.62 -0.14 2.32; Ru 1.03 -2.45 1.01; Ru 0.92 -2.16 -1.80; Ru -0.87 1.38 2.62; Ru 2.85 1.41 -0.06; Ta 2.95 -1.09 -0.48; Ta -1.32 1.64 -2.54; Ta 1.02 2.68 1.67; Ru -1.36 -1.58 2.70; Ta 1.22 2.97 -1.41"}, "at_the_top": {"neighbours": {"Ru": {"count": 6, "shortest_Å": 2.53, "mean_Å": 2.68}, "Ta": {"count": 4, "shortest_Å": 3.33, "mean_Å": 3.39}}, "charge_e": 0.19, "volume_Å³": 20.7, "moment_μB": 0.0, "atoms_near": "Ru 2.04 -1.19 0.90; Ru -1.25 0.80 -2.07; Ru -1.82 1.59 0.82; Ru -0.50 -0.19 2.62; Ru 1.72 -0.75 -1.94; Ru 1.53 1.95 -1.82; Ta 2.28 1.27 2.07; Ta 1.22 -3.08 -0.72; Ta -0.29 -1.90 -2.79; Ta -3.40 0.10 -0.70; Ru -0.31 3.56 -0.19"}, "moving_most_across_the_top": "the guest", "at_the_end": {"neighbours": {"Ru": {"count": 7, "shortest_Å": 2.64, "mean_Å": 2.81}, "Ta": {"count": 5, "shortest_Å": 2.99, "mean_Å": 3.2}}, "charge_e": 0.09, "volume_Å³": 19.3, "moment_μB": 0.0}, "jump_Å": 3.08, "neighbours_left_behind": 10, "other_atoms_that_moved_over_1_Å": [], "band": [[0.0, 0.0], [0.2, 0.05], [0.7, -0.01], [1.0, 0.09], [1.6], [2.2, 0.14], [2.9, -0.3], [3.1]], "band's_warnings": ["neb_end_point"], "moved_with_spin": false, "rise_in_the_cell's_pressure_from_start_to_top_GPa": -0.42, "estimated_change_at_a_relaxed_volume_eV": {"barrier": -0.01}}}], "run_times": ["r²SCAN relaxations and elastic bands in our DFT code, for a hop into a vacancy, 4 runs (99 atoms): 35 to 49 s each on one H200.", "searches for lower electronic states, and single points in r²SCAN, PBEsol and RPBE, in our DFT code, 7 runs (99 to 100 atoms): 46 to 170 s each on one H200.", "a search for paths on the learned potential PET-MAD-S 1.6, 4 runs (99 atoms): 394 to 514 s each on 4 vCPUs (Intel Xeon).", "r²SCAN relaxations and elastic bands in our DFT code, for a hop into a vacancy, 4 runs (99 atoms): 22 to 72 s each on one H100.", "searches for lower electronic states, and single points in r²SCAN, PBEsol and RPBE, in our DFT code, 8 runs (99 to 100 atoms): 56 to 176 s each on one H100.", "r²SCAN relaxations in our DFT code, of a guest on the host's site, 4 runs (100 atoms): 325 to 835 s each on 8 vCPUs (AMD EPYC, Intel Xeon).", "r²SCAN relaxation of an element's crystal in our DFT code, 3 runs (1 to 2 atoms): 11 to 18 s each on 8 vCPUs (AMD EPYC).", "PBEsol relaxation of an element's crystal in our DFT code, 3 runs (1 to 2 atoms): 8 to 12 s each on 8 vCPUs (AMD EPYC).", "RPBE relaxation of an element's crystal in our DFT code, 3 runs (1 to 2 atoms): 8 to 16 s each on 8 vCPUs (AMD EPYC)."]}